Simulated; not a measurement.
{"material": "amorphous SiO₂/largely crystalline HfO₂ with an oxide layer of U, at 3.6×10¹⁴ cations/cm²", "family": "thinner and thicker dipole layers between amorphous silica and largely crystalline hafnia", "design": {"dopant": "U", "codopant": null, "share": 50, "cations": 4}, "added_cations_1e14_per_cm2": {"U": 3.63}, "method": "Learned potentials made this structure. NEP89 quenched the two films, and PET-MAD relaxed them, and then, with every mass set to 25 u, melted the middle of the stack at 5000 K, held it at 3200 K for 4.5 ps, cooled it to 1400 K in 9 ps and then to 100 K, and relaxed it. r²SCAN at 500 eV (PAW, Γ point, dipole correction) then relaxed it for up to 12 steps, towards 0.12 eV/Å. Atoms tagged 0 stayed where the potentials put them, and those tagged 2 moved as one body. The undoped stacks' and crystalline oxides' values were calculated beforehand in the DFT code, with the same PAW files. A threshold shift is the vacuum step of a blank, which is the same stack with a layer of HfO₂, less this stack's. The blank's layer has as many cations as this one. What HSE06 adds to the blank is taken from a blank with eight. No cell was tested for whether bonds still join the silica to the hafnia.", "check_against_measurements": "At this dose the method failed its check. With La, Al and Y, mean shifts from the blank were 0.165 V off, where predicting no shift gives 0.166, though the three came out in the measured order. From the stack with no layer, which wasn't the check's zero, they were 0.05 V off. The measured values were interpolated or scaled from other doses, and the other elements and quantities are unchecked at this one. No measured shift was compared for U.", "limits": "There is no silicon channel, gate metal or fixed charge, and the layer was put at the interface by hand. The potentials have no explicit long-range electrostatics. PET-MAD's energies favour large dipoles more than r²SCAN's do, so it probably exaggerates differences between layers. The slab's free faces can set its gap. The melt's height is fixed by an assumed volume for each oxide, which the added thickness mostly repeats.", "note": "This is one small glass. Its step scatters from glass to glass by 0.6 to 1.2 V, depending on the layer, so only the mean of many is a prediction. A state's shares are as the DFT code divides it among the atoms, and another division would give other shares.", "zero_of_the_shifts": "The blank only adds HfO₂ to HfO₂, which should shift nothing, yet its vacuum step lies 0.21 ± 0.05 V from that of the stack with no layer, for an unknown cause. So the zero of these shifts is unsure by about that much, and those from the blank were mostly more negative than the measured ones.", "threshold_shift_of_all_cells_V": {"mean": -0.295, "standard_error": 0.068, "cells": 122, "mean_from_the_stack_with_no_layer": -0.094}, "r2SCAN": {"vacuum_step_hafnia_less_silica_eV": -0.846, "slab_gap_eV": 1.651, "highest_filled_state_shares": {"O": 0.95, "Si": 0.0, "Hf": 0.05, "U": 0.0}, "lowest_empty_state_shares": {"O": 0.09, "Si": 0.0, "Hf": 0.0, "U": 0.91}, "threshold_shift_V": -0.402, "largest_force_left_eV_per_angstrom": 0.064, "dopants": {"U": {"effective_coordination_number": 4.87, "oxygen_bond_angstrom": 2.033, "share_of_its_oxygens_on_Si": 0.2, "share_of_its_oxygens_on_Hf": 0.6}}, "Si_O_Si_bridges": 45, "oxygens_on_one_Si": 6, "O_O_bonds": 0}, "structure_from_the_learned_potentials": {"cell_angstrom": [10.5, 10.5, 29.0], "elements": "O O O O O O O O O O Si O O Si O Si O Si Si Si O O Si O Si Si O O O O O O O O O Si Si Si Si O O O O Si Si Si Si O O O O O O Si O Si Si Si O Si Si O O O Si O O O O O O O Hf O O Hf O O O Hf Hf O Hf O Hf Hf Hf Hf O Hf O O Hf O O O Hf Hf Hf O O O O O O O O O O O O Hf Hf O Hf Hf O O O Hf O O Hf O O O O O Hf O O O O O O Hf O O Hf O O O O Hf O O O O O U O O O O O U U O U O", "tags": "0000001010011001100101110011100000010111111100110101001010111010101111111112112222111122112121221122222111122212112212111111212121221221221122221111111111111111", "positions_angstrom": [[5.554, 1.892, 6.448], [6.562, 4.452, 5.939], [10.26, 9.547, 7.885], [0.335, 1.472, 9.004], [4.855, 10.169, 7.812], [3.696, 0.195, 5.471], [8.105, 4.635, 12.409], [0.95, 10.071, 5.558], [10.203, 3.294, 13.7], [6.982, 8.707, 7.913], [5.445, 3.518, 6.742], [7.364, 9.07, 14.599], [3.968, 1.378, 12.401], [2.313, 3.588, 6.375], [0.058, 5.784, 8.15], [1.521, 8.592, 11.102], [3.03, 7.059, 17.7], [0.138, 5.9, 6.536], [1.889, 1.726, 8.607], [7.066, 8.731, 13.057], [4.656, 7.613, 8.717], [1.192, 7.325, 10.09], [1.052, 6.628, 13.245], [7.707, 3.743, 10.091], [2.177, 0.62, 5.932], [10.296, 10.442, 9.214], [5.812, 3.564, 12.275], [1.426, 1.863, 12.247], [7.668, 1.88, 11.759], [8.821, 9.131, 5.854], [3.919, 3.954, 6.284], [5.776, 3.847, 8.332], [0.394, 7.495, 6.186], [2.238, 0.575, 7.54], [6.264, 9.827, 5.672], [4.618, 8.815, 11.469], [7.304, 8.705, 6.3], [2.816, 1.996, 11.47], [0.191, 6.065, 9.747], [6.884, 6.452, 18.001], [8.881, 0.229, 9.976], [6.08, 5.748, 10.046], [3.034, 9.19, 11.292], [2.388, 4.933, 10.979], [7.601, 5.665, 6.382], [6.919, 4.729, 9.136], [8.538, 0.539, 11.549], [4.574, 7.21, 11.352], [7.612, 5.646, 8.004], [3.358, 5.56, 9.826], [9.173, 5.46, 5.935], [9.741, 0.77, 12.589], [2.057, 3.175, 7.923], [10.387, 9.056, 6.342], [0.71, 9.771, 10.379], [5.102, 0.3, 6.328], [4.659, 6.496, 9.923], [5.566, 8.991, 8.678], [0.919, 4.727, 10.313], [0.229, 1.8, 13.323], [7.286, 3.435, 11.658], [7.103, 7.134, 5.845], [5.545, 4.318, 15.189], [1.957, 2.213, 5.509], [8.688, 6.114, 12.128], [1.336, 4.87, 6.025], [5.525, 9.446, 10.239], [7.616, 7.229, 12.62], [3.119, 3.584, 11.393], [9.293, 6.308, 10.602], [2.794, 1.504, 9.925], [7.81, 9.708, 12.034], [4.866, 2.834, 18.331], [1.744, 10.288, 17.399], [3.678, 4.544, 17.296], [1.435, 7.175, 21.996], [4.98, 6.942, 19.727], [9.889, 9.188, 18.293], [8.435, 5.809, 23.472], [10.185, 4.51, 23.101], [4.937, 1.926, 21.999], [4.937, 5.806, 23.468], [10.316, 0.487, 19.368], [3.109, 1.951, 17.977], [10.408, 5.407, 19.464], [6.95, 5.277, 16.272], [6.683, 9.758, 23.098], [6.688, 4.513, 23.099], [8.563, 3.836, 16.151], [8.245, 2.464, 17.801], [6.684, 8.286, 21.706], [1.593, 4.452, 19.262], [1.434, 1.924, 22.0], [1.546, 6.949, 19.904], [1.434, 8.615, 23.521], [8.433, 0.557, 23.476], [1.382, 8.359, 18.349], [8.641, 7.61, 17.836], [10.183, 9.76, 23.099], [3.186, 3.036, 21.715], [10.185, 3.036, 21.713], [8.432, 8.616, 23.518], [4.938, 3.366, 23.525], [10.288, 1.766, 17.674], [5.001, 9.548, 16.249], [7.036, 8.941, 17.704], [0.024, 6.703, 17.901], [4.932, 0.557, 23.471], [10.185, 8.286, 21.709], [3.185, 8.287, 21.709], [8.271, 0.854, 16.291], [8.434, 7.174, 21.994], [3.206, 5.628, 19.331], [8.579, 6.461, 16.04], [4.934, 7.174, 21.994], [3.186, 4.51, 23.101], [1.362, 1.644, 19.92], [1.436, 5.805, 23.469], [3.259, 1.78, 15.391], [6.873, 5.243, 19.54], [1.425, 9.602, 19.863], [8.721, 4.267, 19.142], [10.13, 4.665, 15.116], [9.971, 6.095, 13.169], [8.436, 3.367, 23.526], [8.522, 6.837, 19.8], [10.182, 5.757, 21.513], [1.042, 3.742, 16.112], [8.435, 1.923, 22.001], [4.725, 1.658, 19.897], [1.434, 3.364, 23.529], [3.177, 0.508, 21.514], [5.997, 1.463, 14.465], [3.185, 5.759, 21.515], [10.181, 0.508, 21.516], [3.042, 0.448, 19.434], [4.934, 8.614, 23.522], [6.682, 0.508, 21.515], [5.147, 8.004, 17.937], [8.58, 1.558, 19.626], [1.432, 0.556, 23.473], [6.687, 5.758, 21.511], [6.688, 3.037, 21.712], [3.183, 9.761, 23.099], [6.293, 1.555, 17.599], [6.615, 3.956, 17.851], [5.296, 6.68, 16.287], [1.027, 8.136, 12.61], [0.629, 1.118, 14.749], [1.591, 1.696, 16.477], [4.908, 4.386, 19.66], [2.082, 5.809, 12.308], [3.29, 4.091, 14.081], [5.462, 9.033, 12.828], [3.6, 6.906, 14.371], [6.627, 10.45, 16.09], [4.677, 2.754, 13.917], [3.99, 9.356, 18.78], [3.502, 5.699, 15.68], [1.194, 6.179, 14.815]]}, "structure_after_r2SCAN": {"cell_angstrom": [10.5, 10.5, 29.0], "elements": "O O O O O O O O O O Si O O Si O Si O Si Si Si O O Si O Si Si O O O O O O O O O Si Si Si Si O O O O Si Si Si Si O O O O O O Si O Si Si Si O Si Si O O O Si O O O O O O O Hf O O Hf O O O Hf Hf O Hf O Hf Hf Hf Hf O Hf O O Hf O O O Hf Hf Hf O O O O O O O O O O O O Hf Hf O Hf Hf O O O Hf O O Hf O O O O O Hf O O O O O O Hf O O Hf O O O O Hf O O O O O U O O O O O U U O U O", "tags": "0000001010011001100101110011100000010111111100110101001010111010101111111112112222111122112121221122222111122212112212111111212121221221221122221111111111111111", "positions_angstrom": [[5.554, 1.892, 6.448], [6.562, 4.452, 5.939], [10.26, 9.547, 7.885], [0.335, 1.472, 9.004], [4.855, 10.169, 7.812], [3.696, 0.195, 5.471], [8.348, 4.578, 12.388], [0.95, 10.071, 5.558], [10.625, 3.253, 13.56], [6.982, 8.707, 7.913], [5.445, 3.518, 6.742], [7.631, 8.846, 14.524], [4.324, 1.324, 12.168], [2.313, 3.588, 6.375], [0.058, 5.784, 8.15], [1.635, 8.608, 11.043], [3.524, 6.713, 17.449], [0.138, 5.9, 6.536], [1.889, 1.726, 8.607], [7.212, 8.628, 12.987], [4.656, 7.613, 8.717], [1.335, 7.323, 10.04], [1.272, 6.615, 13.179], [7.804, 3.764, 10.033], [2.177, 0.62, 5.932], [10.296, 10.442, 9.214], [5.997, 3.6, 12.192], [1.742, 1.523, 12.275], [7.808, 1.886, 11.753], [8.821, 9.131, 5.854], [3.919, 3.954, 6.284], [5.776, 3.847, 8.332], [0.394, 7.495, 6.186], [2.238, 0.575, 7.54], [6.264, 9.827, 5.672], [4.706, 8.81, 11.463], [7.304, 8.705, 6.3], [3.021, 1.888, 11.395], [0.313, 6.071, 9.717], [7.439, 6.242, 17.746], [8.903, 0.214, 9.988], [6.127, 5.759, 10.066], [3.136, 9.246, 11.25], [2.492, 4.865, 10.928], [7.601, 5.665, 6.382], [6.919, 4.729, 9.136], [8.657, 0.532, 11.572], [4.574, 7.212, 11.328], [7.612, 5.646, 8.004], [3.461, 5.478, 9.778], [9.173, 5.46, 5.935], [9.888, 0.777, 12.574], [2.057, 3.175, 7.923], [10.387, 9.056, 6.342], [0.748, 9.753, 10.351], [5.102, 0.3, 6.328], [4.697, 6.488, 9.91], [5.566, 8.991, 8.678], [1.011, 4.716, 10.281], [0.503, 1.699, 13.282], [7.481, 3.443, 11.601], [7.103, 7.134, 5.845], [5.954, 4.022, 15.091], [1.957, 2.213, 5.509], [8.898, 6.073, 12.1], [1.336, 4.87, 6.025], [5.616, 9.429, 10.238], [7.769, 7.154, 12.514], [3.15, 3.493, 11.367], [9.434, 6.32, 10.576], [2.869, 1.456, 9.851], [7.93, 9.71, 12.064], [5.396, 2.607, 18.165], [2.081, 10.2, 17.301], [4.191, 4.255, 17.193], [2.026, 6.898, 21.787], [5.581, 6.674, 19.474], [10.436, 8.931, 18.123], [9.026, 5.533, 23.263], [10.777, 4.233, 22.892], [5.529, 1.649, 21.79], [5.529, 5.53, 23.259], [10.894, 0.228, 19.159], [3.744, 1.611, 17.684], [10.948, 5.159, 19.259], [7.438, 5.031, 16.079], [7.275, 9.482, 22.889], [7.279, 4.237, 22.89], [9.048, 3.616, 16.006], [8.787, 2.284, 17.686], [7.275, 8.01, 21.497], [2.126, 4.187, 19.088], [2.026, 1.648, 21.791], [2.117, 6.689, 19.689], [2.025, 8.338, 23.312], [9.024, 0.28, 23.266], [1.999, 8.128, 18.194], [9.211, 7.38, 17.645], [10.774, 9.484, 22.89], [3.777, 2.759, 21.506], [10.777, 2.76, 21.504], [9.023, 8.339, 23.309], [5.53, 3.09, 23.316], [10.804, 1.667, 17.542], [5.468, 9.426, 16.216], [7.542, 8.721, 17.535], [0.566, 6.439, 17.685], [5.523, 0.28, 23.262], [10.777, 8.009, 21.5], [3.776, 8.011, 21.5], [8.818, 0.616, 16.157], [9.026, 6.898, 21.785], [3.738, 5.336, 19.14], [9.103, 6.188, 15.805], [5.526, 6.898, 21.785], [3.778, 4.233, 22.892], [1.968, 1.385, 19.687], [2.027, 5.529, 23.26], [3.587, 1.538, 15.108], [7.352, 5.066, 19.322], [1.95, 9.352, 19.717], [9.25, 4.043, 18.939], [10.569, 4.59, 15.029], [10.204, 6.059, 13.108], [9.027, 3.09, 23.316], [9.084, 6.6, 19.577], [10.774, 5.481, 21.304], [1.564, 3.657, 15.97], [9.027, 1.647, 21.792], [5.277, 1.361, 19.678], [2.026, 3.087, 23.319], [3.769, 0.232, 21.305], [6.39, 1.248, 14.398], [3.776, 5.482, 21.306], [10.772, 0.231, 21.306], [3.588, 0.186, 19.232], [5.526, 8.338, 23.313], [7.274, 0.232, 21.306], [5.663, 7.764, 17.675], [9.158, 1.309, 19.46], [2.023, 0.279, 23.264], [7.278, 5.482, 21.302], [7.279, 2.76, 21.502], [3.775, 9.485, 22.89], [6.87, 1.352, 17.483], [7.119, 3.753, 17.678], [5.777, 6.444, 16.078], [1.21, 8.123, 12.564], [0.883, 1.034, 14.728], [2.038, 1.574, 16.349], [5.443, 4.123, 19.519], [2.276, 5.78, 12.241], [3.674, 3.895, 13.986], [5.605, 8.942, 12.81], [4.021, 6.62, 14.25], [7.134, 10.289, 16.0], [5.059, 2.538, 13.777], [4.198, 8.924, 18.482], [3.926, 5.435, 15.566], [1.52, 6.172, 14.726]]}, "run_times": ["melt and quench of 2 cells with the learned potential PET-MAD, 64 runs (160 atoms): 1,976 to 4,891 s each on 4 vCPUs (AMD EPYC, Intel Xeon).", "r²SCAN relaxation, 128 runs (160 atoms): 357 to 4,882 s each on 16 vCPUs (AMD EPYC, Intel Xeon).", "HSE06 single point, 4 runs (160 atoms): 571 to 777 s each on 16 vCPUs (AMD EPYC)."]}